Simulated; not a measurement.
{"formula": "Cs2LiScCl6", "space_group": "R-3m", "property": "phonon spectrum", "method": {"name": "harmonic phonons by finite displacements in r²SCAN+rVV10", "program": "The DFT code for the forces and phonopy 4.13 for the interpolation, with our own scripts for the force constants and sums", "known_error": "In our tests of r²SCAN on insulators without moments, the highest optical frequency at Γ, without any longitudinal shift, was typically 1.3% from the measured one (91 crystals) and the entropy at 298 K 1.2% (62), with nine in ten within about 6 and 4%, but one soft polar mode was 30% too low."}, "notes": ["The force constants are from frozen waves at 4 distinct wavevectors, on a superlattice that is at least 14 Å across.", "The LO–TO splitting is from Born charges and ε∞ found by perturbation theory with r²SCAN.", "The optical frequencies at Γ are without the shift of the longitudinal modes.", "The sums over the modes are given whether or not the crystal survives to each temperature, and leave out anharmonicity and thermal expansion.", "An instability between the calculated wavevectors could be missed, as could a weak one to a uniform strain.", "The Debye temperature is that of a Debye spectrum with the same mean frequency, and can lie far from the usual one, which rests on the sound waves.", "The dispersion's lines are in the reciprocal axes of the conventional cell, and run from Γ up to the wave that doubles the primitive cell. A point with * is interpolated, which is least sure for the lowest branches, and can make a real mode imaginary. At ζ = 0 the longitudinal modes have their shift for that direction.", "Wavevectors q are in the reciprocal axes of the conventional cell.", "The remaining notes are on the crystal's structure and ground state.", "The gap of a halide in r²SCAN+rVV10 is typically 25 to 35% too narrow, by our tests."], "structure": {"cell": {"a": 7.224, "c": 35.647}, "sites": [["Cs", "6c", 0, 0, 0.1261], ["Cs", "6c", 0, 0, 0.2893], ["Li", "6c", 0, 0, 0.4109], ["Sc", "3a", 0, 0, 0], ["Sc", "3b", 0, 0, 0.5], ["Cl", "18h", 0.1588, 0.8412, 0.4583], ["Cl", "18h", 0.1627, 0.8373, 0.0401]], "relaxed_in": "r²SCAN+rVV10", "starting_structure": "a measured one from the Crystallography Open Database"}, "values": {"has_imaginary_modes": false, "highest_frequency_cm-1": 366, "optical_frequencies_at_gamma_cm-1": [41, 41, 47, 47, 53, 54, 57, 57, 57, 68, 68, 68, 70, 77, 77, 80, 80, 84, 84, 87, 100, 106, 111, 111, 112, 124, 124, 147, 147, 150, 152, 152, 157, 157, 160, 164, 164, 168, 183, 198, 198, 213, 213, 218, 218, 235, 235, 249, 270, 286, 286, 289, 316, 316, 323, 329, 364], "highest_longitudinal_frequency_at_gamma_cm-1": 366, "frequencies_at_zone_boundary_cm-1": {"q = (0, 0, 3/2)": [25, 25, 27, 27, 45, 47, 52, 52, 53, 54, 56, 56, 67, 67, 72, 76, 76, 79, 80, 80, 85, 85, 85, 90, 106, 110, 112, 112, 125, 125, 147, 147, 150, 150, 151, 159, 159, 161, 161, 164, 178, 194, 204, 204, 206, 206, 218, 218, 232, 232, 277, 281, 297, 297, 309, 309, 311, 320, 348, 366], "q = (0, 1/2, 1)": [44, 44, 48, 50, 50, 50, 50, 52, 58, 58, 62, 69, 69, 69, 77, 77, 79, 80, 84, 89, 91, 96, 99, 101, 103, 112, 114, 119, 126, 130, 140, 144, 144, 144, 154, 154, 161, 163, 164, 164, 169, 177, 197, 204, 211, 211, 219, 235, 244, 246, 252, 266, 286, 287, 291, 305, 316, 330, 337, 350], "q = (1/2, 0, 1/2)": [44, 44, 46, 47, 50, 52, 52, 55, 58, 58, 63, 66, 66, 73, 77, 79, 79, 81, 86, 87, 93, 93, 95, 104, 104, 112, 112, 122, 122, 124, 144, 145, 146, 147, 153, 156, 159, 159, 161, 164, 173, 175, 203, 204, 206, 211, 219, 232, 239, 244, 254, 268, 292, 295, 296, 299, 309, 333, 336, 350]}, "dispersion_cm-1": {"(ζ, 0, 0)": {"ζ = 0": [0, 0, 0, 41, 41, 47, 47, 53, 54, 57, 57, 57, 68, 68, 68, 70, 77, 77, 79, 84, 84, 87, 91, 100, 106, 111, 111, 112, 124, 124, 147, 150, 152, 152, 153, 157, 157, 160, 164, 168, 170, 183, 198, 198, 213, 218, 218, 223, 235, 235, 249, 270, 286, 289, 309, 316, 323, 329, 354, 364], "ζ = 3/4*": [30, 33, 41, 43, 51, 52, 53, 54, 55, 57, 58, 59, 66, 72, 73, 76, 78, 81, 81, 86, 87, 88, 90, 94, 107, 110, 112, 115, 124, 126, 145, 146, 149, 150, 154, 157, 158, 160, 163, 163, 170, 183, 202, 204, 206, 215, 218, 228, 233, 242, 255, 271, 292, 297, 303, 308, 314, 326, 345, 354], "ζ = 3/2": [44, 44, 48, 50, 50, 50, 50, 52, 58, 58, 62, 69, 69, 69, 77, 77, 79, 80, 84, 89, 91, 96, 99, 101, 103, 112, 114, 119, 126, 130, 140, 144, 144, 144, 154, 154, 161, 163, 164, 164, 169, 177, 197, 204, 211, 211, 219, 235, 244, 246, 252, 266, 286, 287, 291, 305, 316, 330, 337, 350]}, "(ζ, ζ, 0)": {"ζ = 0": [0, 0, 0, 41, 41, 47, 47, 53, 54, 57, 57, 57, 68, 68, 68, 70, 77, 77, 79, 84, 84, 87, 91, 100, 106, 111, 111, 112, 124, 124, 147, 150, 152, 152, 153, 157, 157, 160, 164, 168, 170, 183, 198, 198, 213, 218, 218, 223, 235, 235, 249, 270, 286, 289, 309, 316, 323, 329, 354, 364], "ζ = 1/3*": [46, 48, 49, 50, 51, 52, 54, 54, 56, 57, 62, 66, 69, 76, 78, 81, 83, 84, 86, 88, 91, 93, 96, 98, 106, 110, 114, 119, 126, 126, 142, 145, 148, 149, 151, 153, 159, 161, 161, 166, 168, 174, 201, 205, 210, 210, 228, 228, 239, 243, 247, 266, 291, 292, 296, 312, 312, 332, 333, 339], "ζ = 1/2": [44, 44, 48, 50, 50, 50, 50, 52, 58, 58, 62, 69, 69, 69, 77, 77, 79, 80, 84, 89, 91, 96, 99, 101, 103, 112, 114, 119, 126, 130, 140, 144, 144, 144, 154, 154, 161, 163, 164, 164, 169, 177, 197, 204, 211, 211, 219, 235, 244, 246, 252, 266, 286, 287, 291, 305, 316, 330, 337, 350]}, "(0, 0, ζ)": {"ζ = 0": [0, 0, 0, 41, 41, 47, 47, 53, 54, 57, 57, 57, 68, 68, 68, 77, 77, 78, 79, 79, 84, 84, 87, 100, 107, 111, 111, 112, 124, 124, 147, 147, 150, 152, 152, 157, 157, 164, 164, 168, 173, 194, 198, 198, 213, 213, 218, 218, 235, 235, 270, 286, 286, 289, 307, 316, 316, 323, 348, 366], "ζ = 3/4*": [13, 13, 27, 35, 35, 50, 50, 53, 53, 56, 57, 57, 67, 67, 69, 77, 77, 80, 80, 80, 83, 84, 84, 100, 103, 111, 111, 111, 124, 124, 147, 147, 150, 152, 152, 158, 158, 163, 163, 166, 176, 194, 200, 200, 211, 211, 218, 218, 233, 233, 272, 286, 291, 291, 309, 313, 313, 322, 348, 366], "ζ = 3/2": [25, 25, 27, 27, 45, 47, 52, 52, 53, 54, 56, 56, 67, 67, 72, 76, 76, 79, 80, 80, 85, 85, 85, 90, 106, 110, 112, 112, 125, 125, 147, 147, 150, 150, 151, 159, 159, 161, 161, 164, 178, 194, 204, 204, 206, 206, 218, 218, 232, 232, 277, 281, 297, 297, 309, 309, 311, 320, 348, 366]}}, "density_of_states": {"bin_width_cm-1": 20, "percent_of_modes": [0, 2, 16, 10, 11, 7, 4, 12, 8, 1, 7, 4, 3, 2, 4, 4, 3, 2, 0]}, "mean_frequency_cm-1": 150, "mean_frequency_by_element_cm-1": {"Cs": 57, "Li": 235, "Sc": 232, "Cl": 153}, "debye_temperature_of_the_mean_frequency_K": 287, "widest_gap_cm-1": 10, "branch_groups": [{"branches": 30, "range_cm-1": [0, 130], "kinetic_energy_percent": {"Cl": 56, "Cs": 40}}, {"branches": 30, "range_cm-1": [140, 366], "kinetic_energy_percent": {"Cl": 64, "Li": 20, "Sc": 16}}], "zero_point_energy_meV_per_atom": 27.9, "vibrational_free_energy_meV_per_atom": {"50 K": 27, "100 K": 21, "200 K": -3, "298 K": -37, "600 K": -187, "1000 K": -445}, "vibrational_entropy_J_per_K_mol_atoms": {"50 K": 6.1, "100 K": 15.5, "200 K": 29.3, "298 K": 38.5, "600 K": 55.4, "1000 K": 68.0}, "isochoric_heat_capacity_J_per_K_mol_atoms": {"50 K": 9.9, "100 K": 17.1, "200 K": 22.2, "298 K": 23.6, "600 K": 24.6, "1000 K": 24.8}, "isochoric_specific_heat_at_298_K_J_per_g_K": 0.445, "mean_on_site_force_constant_N_per_m": {"Cs": 28, "Li": 24, "Sc": 172, "Cl": 60}, "rms_displacement_along_one_axis_at_298_K_Å": {"Cs": 0.146, "Li": 0.17, "Sc": 0.111, "Cl": 0.141}, "rms_displacement_along_one_axis_at_0_K_Å": {"Cs": 0.049, "Li": 0.106, "Sc": 0.049, "Cl": 0.063}, "rms_displacement_by_axis_at_298_K_Å": {"Cs": {"c": 0.154, "perpendicular to c": 0.142}, "Li": {"c": 0.151, "perpendicular to c": 0.179}, "Sc": {"c": 0.106, "perpendicular to c": 0.114}, "Cl": {"c": 0.141, "perpendicular to c": 0.141}}}, "ground_state": {"method": "r²SCAN+rVV10", "program": "dft", "energy_above_hull_meV_per_atom": 0, "magnetic_order": "none"}, "notes_on_the_results": {"notes": ["The zone's boundary is listed only where a wave doubles the cell. The softest mode there has 52% of its kinetic energy on Cs and 39% on Cl, and moves the atoms mostly perpendicular to c."]}, "run_times": {"this_property": ["r²SCAN+rVV10 single point (20 atoms, 32 k-points): 19 s on 4 vCPUs (AMD EPYC).", "r²SCAN+rVV10 single point, 64 runs: from 11 s (20 atoms, 32 k-points) to 30 s (40 atoms, 16 k-points) on 16 vCPUs (AMD EPYC), summing to 21 min.", "r²SCAN DFPT permittivity and Born charges with their ground state (20 atoms, 25 k-points, further k-points of its own for the field's response): 18 s on 16 vCPUs (AMD EPYC).", "phonopy, phonon spectrum and thermal properties from given force constants (20 atoms): 4 s on 4 vCPUs (AMD EPYC).", "phonopy, phonon density of states from given force constants (20 atoms): 2 s on 4 vCPUs (AMD EPYC).", "phonopy, phonon dispersion from given force constants (20 atoms): 2 s on 4 vCPUs (AMD EPYC).", "Together these used 5.7 vCPU-hours."]}}